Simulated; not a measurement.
{"formula": "Ho(C2O4)F·4H2O", "space_group": "C2/c", "property": "effective masses", "method": {"name": "r²SCAN+rVV10 without spin–orbit coupling or phonons, as the bare bands' conductivity masses, averaged over each edge's carriers at 300 K", "program": "Our DFT code and BoltzTraP2 26.3.1"}, "notes": ["A carrier's mass is the harmonic mean over directions.", "The distance to the next band is the least at one k-point, among the states within 0.1 eV of the edge.", "A density-of-states mass gives the effective density of states at 300 K, and can lie under the conductivity mass where a band isn't parabolic.", "Real 4f levels, which are left out, can lie within the gap, and then take the place of a band edge.", "Values are capped at 50 mₑ. A heavier mass is only rough, and the interpolation's noise can make it far too light.", "Coordinates of k are in the reciprocal axes of the conventional cell.", "The remaining notes are on the crystal's structure and ground state.", "Ho is calculated as trivalent, with its 4f electrons held in the core, so their moment and levels are left out. Its PAW file is pslibrary's, regenerated with an added f projector that was set by agreement with VASP.", "The gap in r²SCAN+rVV10 is usually too narrow, but the 4f levels that are left out, above all Pr's and Tb's, can really lie inside a wide gap, and make the real one narrower still."], "caution": "Some of these results are doubtful; see the notes after them.", "values": {"electron_mass_mₑ": 26, "electron_masses_by_direction_mₑ": {"at 2° from the normal to the bc plane": 19, "along b": 25, "at 2° from c": 44}, "electron_density_of_states_mass_mₑ": 12, "effective_density_of_conduction_states_at_300_K_per_cm3": 1e+21, "conduction_bottom_at": "zone-boundary point k = (0, 1, 0)", "distance_to_the_next_conduction_band_eV": 0.0, "hole_mass_mₑ": 13, "hole_masses_by_direction_mₑ": {"at 11° from c": 5.9, "at 11° from the normal to the bc plane": 24, "along b": "over 50"}, "hole_density_of_states_mass_mₑ": 15, "effective_density_of_valence_states_at_300_K_per_cm3": 1.5e+21, "valence_top_at": "near k = (0.35, 0, −0.45)", "distance_to_the_next_valence_band_eV": 0.0}, "structure": {"cell": {"a": 12.103, "b": 11.33, "c": 8.167, "beta": 132.26}, "sites": [["Ho", "4e", 0, 0.0629, 0.25], ["H", "8f", 0.0214, 0.3169, 0.9905], ["H", "8f", 0.1142, 0.245, 0.9626], ["H", "8f", 0.2183, 0.0905, 0.1191], ["H", "8f", 0.2322, 0.3982, 0.0186], ["C", "8f", 0.2148, 0.2783, 0.5416], ["O", "8f", 0.1079, 0.3228, 1.0054], ["O", "8f", 0.1012, 0.2291, 0.4862], ["O", "8f", 0.1827, 0.0856, 0.9705], ["O", "8f", 0.2229, 0.1304, 0.3431], ["F", "4a", 0, 0, 0]], "relaxed_in": "r²SCAN+rVV10", "starting_structure": "a calculated one from the Materials Project"}, "ground_state": {"method": "r²SCAN+rVV10", "program": "our DFT code", "energy_above_hull_meV_per_atom": 43, "magnetic_order_without_4f_moments": "none"}, "notes_on_the_results": {"notes": ["Holes, whose edge lies at a point near k = (0.35, 0, −0.45): 5.88 mₑ at 11° from c, 23.8 at 11° from the normal to the bc plane and 89 along b, with a harmonic mean of 13.4. Their density-of-states mass, with all bands and valleys, is 15.3 mₑ. At the edge's own wavevector, the next band lies 0.11 eV lower. Among the states within 0.1 eV of the edge, that vertical distance falls to zero.", "The remaining notes are on the crystal's structure and ground state.", "The crystal's relaxation moved far from the starting structure."], "on_the_method": {"known_error": "We have no test on bands as narrow as its electrons' and holes', whose masses depend strongly on the functional, and whose real carriers often hop as small polarons."}}, "run_times": {"this_property": ["Our DFT code, r²SCAN+rVV10 single point with band energies, 6 runs (40 atoms, 3×3×3 k-mesh): from 6 s (bands at 1 k-point) to 30 s (bands at 320 k-points) on 16 vCPUs (AMD EPYC), summing to 1.8 min.", "BoltzTraP2, band interpolation and Boltzmann transport (40 atoms, 7 bands, 281 irreducible k-points): 6 s on 4 vCPUs (AMD EPYC).", "Together these used 29 vCPU-minutes."]}}